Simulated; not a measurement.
{"formula": "Ti4FeGe3", "space_group": "I4/mcm", "property": "magnetic ground state among collinear orders", "method": {"name": "r²SCAN", "program": "dft", "known_error": "On metals of V to Ni other than oxides and halides in our tests, it told rightly whether a magnet has a net moment or is an antiferromagnet in 82 of 96, made strong magnets' net moments 14% too large on average, and gave moments to 13 of 22 that have no magnetic order. Its competing phases and elements may have used any of our builds. Put on one zero, their energies agreed within 0.13 meV per atom in nine of ten, but about one magnetic run in fifty ended in another state."}, "notes": ["The moments are spins alone, and a site's is that within a sphere whose radius is about 0.4 of its atom's shortest bond.", "r²SCAN puts the magnetic metals Cr, Fe and Co too low in energy beside many of their compounds, so one that has been made can seem unstable, most of all where that element is among its competing phases.", "Plain r²SCAN's moments in the antiferromagnetic metals that we tested were about right where the measured ones are large, but 1 to 2 μB too high where those are about 2 μB or less. Plain r²SCAN also gives moments, small or large, to many metals that have no magnetic order."], "caution": "Some of these results are doubtful; see the notes after them.", "structure": {"cell": {"a": 9.868, "c": 4.984}, "sites": [["Ti", "16k", 0.0813, 0.221, 0], ["Fe", "4b", 0, 0.5, 0.25], ["Ge", "4a", 0, 0, 0.25], ["Ge", "8h", 0.1559, 0.6559, 0]], "relaxed_in": "r²SCAN", "starting_structure": "a calculated one from the Alexandria database"}, "values": {"magnetic_order": "antiferromagnetic", "kind_of_order_is_decided_in_this_method": true, "net_moment_μB_per_formula_unit": 0.0, "site_moments_μB": {"Ti": [0.12, -0.12], "Fe": [2.78, -2.78]}, "list_of_orders": [{"order": "the ground state's order (spins opposed in none of the Fe–Fe pairs at 2.49 Å and all at 6.98 Å)", "energy_meV_per_magnetic_atom": -33}, {"order": "spins opposed in none of the Fe–Fe pairs at 2.49 Å and half at 6.98 Å", "energy_meV_per_magnetic_atom": -22}, {"order": "parallel spins", "energy_meV_per_magnetic_atom": 0}, {"order": "spins opposed in half of the Fe–Fe pairs at 2.49 Å and half at 6.98 Å", "energy_meV_per_magnetic_atom": 156}, {"order": "spins opposed in all of the Fe–Fe pairs at 2.49 Å and half at 6.98 Å", "energy_meV_per_magnetic_atom": 400}]}, "ground_state": {"method": "r²SCAN", "program": "dft", "energy_above_hull_meV_per_atom": 32}, "notes_on_the_results": {"notes": ["By their coarse meshes of k-points, the list's energies can be several meV off.", "Spins are parallel out to 4.98 Å, and opposed in all of the Fe–Fe pairs at 6.98 Å and in all at 7.41 Å. The spins form alternating (100) layers, 4.9 Å apart.", "This is the lowest state found from eight collinear starts. The list's distances and energies, per Fe, are from rougher runs with fewer k-points, on the structure relaxed from parallel spins. With the two compared states relaxed and with the full k-points, this state lies 32 meV per Fe below parallel spins. The list leaves out further states, from +404 up."]}}